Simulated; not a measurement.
{"formula": "Ga2Te2S", "space_group": "Cc", "property": "effective masses", "method": {"name": "r²SCAN+rVV10 without spin–orbit coupling or phonons, as the bare bands' conductivity masses, averaged over each edge's carriers at 300 K", "program": "The DFT code and BoltzTraP2 26.3.1", "known_error": "In our tests against HSE06 with spin–orbit coupling, r²SCAN's mean masses were 8% off for the electrons of 12 semiconductors and 13% off for the holes of nine, which were mostly too light."}, "notes": ["A carrier's mass is the harmonic mean over directions.", "The distance to the next band is the least at one k-point, among the states within 0.1 eV of the edge.", "Spin–orbit coupling on its heavy atoms can change the masses markedly.", "Coordinates of k are in the reciprocal axes of the conventional cell.", "The remaining notes are on the crystal's structure and ground state.", "Without spin–orbit coupling, a narrow gap in r²SCAN+rVV10 of a compound of Sb, Te, Hg or Tl can be too wide as well as too narrow."], "caution": "Some of these results are doubtful; see the notes after them.", "structure": {"cell": {"a": 12.154, "b": 6.879, "c": 7.505, "beta": 119.36}, "sites": [["Ga", "4a", 0, 0.0783, 0], ["Ga", "4a", 0.1486, 0.4117, 0.468], ["Te", "4a", 0.2884, 0.373, 0.8697], ["Te", "4a", 0.4371, 0.086, 0.3419], ["S", "4a", 0.1157, 0.0832, 0.3632]], "relaxed_in": "r²SCAN+rVV10", "starting_structure": "a calculated one from the Open Quantum Materials Database"}, "values": {"electron_mass_mₑ": 0.46, "electron_masses_by_direction_mₑ": {"along b": 0.36, "at 14° from the normal to the ab plane": 0.42, "at 14° from a": 0.72}, "electron_density_of_states_mass_mₑ": 0.53, "effective_density_of_conduction_states_at_300_K_per_cm3": 9.8e+18, "conduction_bottom_at": "Γ", "distance_to_the_next_conduction_band_eV": 0.34, "hole_mass_mₑ": 0.51, "hole_masses_by_direction_mₑ": {"at 10° from c": 0.21, "at 10° from the normal to the bc plane": 1.2, "along b": 3.3}, "hole_density_of_states_mass_mₑ": 0.86, "effective_density_of_valence_states_at_300_K_per_cm3": 2e+19, "valence_top_at": "Γ", "distance_to_the_next_valence_band_eV": 0.51}, "ground_state": {"method": "r²SCAN+rVV10", "program": "dft", "energy_above_hull_meV_per_atom": 67, "magnetic_order": "none"}, "notes_on_the_results": {"notes": ["With spin–orbit coupling the conduction bottom is at a point near k = (0.02, 0.6, 0), so the electrons' masses may differ from these.", "The remaining notes are on the crystal's structure and ground state.", "Another structure of this formula, one from OQMD in space group Cc too but with its atoms arranged differently, lies 35 meV per atom below the crystal."]}, "run_times": {"this_property": ["r²SCAN+rVV10 single point with band energies, 6 runs (10 atoms, 100 k-points): from 15 s (bands at 44 k-points) to 34 s (bands at 320 k-points) on 16 vCPUs (Intel Xeon), summing to 2.6 min.", "BoltzTraP2, band interpolation and Boltzmann transport (10 atoms, 3 bands, 615 irreducible k-points): 25 s on 4 vCPUs (AMD EPYC).", "Together these used 44 vCPU-minutes."]}}